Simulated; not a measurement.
{"formula": "Hf2MoC3", "space_group": "P-3m1", "property": "orbital make-up of the electronic states", "method": {"name": "r²SCAN, with Löwdin's projections of the states", "program": "our DFT code", "known_error": "In our tests on 61 crystals, our DFT code and VASP agreed within 0.05 eV on a centre and 1 point on a share nine times in ten, but another choice of orbitals often changes a share by 10 to 60% of itself, and typically moves a centre by 0.1 eV, or by 0.3 for an early metal's d and 0.7 for a metal's p."}, "notes": ["Our DFT code projects the states on free atoms' orbitals, made orthogonal by Löwdin's method, and our own script averages over energy, so counts and shares are approximate.", "A shell's centre is the mean energy of the middle 80% of its filled states, over all its element's atoms, and its marks are the means around their 10% and 90% points. Its count includes its share of the bonds, so a formally empty shell has one too.", "Energies are from the Fermi level, and states are counted down to −17 eV. A shell may have gaps between its marks, so its centre is a mean and needn't be a level. Weight in a distant band can pull a mark far out, and the centre too.", "Densities of states are of both spins, and are converged to about 5%, except beside narrow peaks and in dips. Those at the Fermi level are averaged over about 0.1 eV, so beside a steep edge they take in its tail.", "The rest of the states lies in shells that aren't named, such as most elements' outer s, or in no orbital, as between the atoms. Most metals' empty p shells aren't projected on, so their neighbours' counts and shares take in part of that weight.", "These states are calculated without spin–orbit coupling, which would split Hf 5d."], "structure": {"cell": {"a": 3.212, "c": 7.838}, "sites": [["Hf", "2d", "1/3", "2/3", 0.3266], ["Mo", "1a", 0, 0, 0], ["C", "1b", 0, 0, 0.5], ["C", "2d", "1/3", "2/3", 0.8436]], "relaxed_in": "r²SCAN", "starting_structure": "a calculated one from the Open Quantum Materials Database"}, "values": {"filled_shells": {"Hf 5d": {"electrons_per_atom": 2.8, "centre_eV": null, "lower_mark_eV": null, "upper_mark_eV": -2.0}, "Mo 4d": {"electrons_per_atom": 4.8, "centre_eV": null, "lower_mark_eV": null, "upper_mark_eV": -0.7}, "C 2p": {"electrons_per_atom": 3.3, "centre_eV": -3.91, "lower_mark_eV": -6.0, "upper_mark_eV": -1.5}}, "states_at_the_fermi_level_per_eV_per_atom": 0.21, "mean_states_per_eV_per_atom_in_ranges_from_the_fermi_level": {"−1.5 to 0 eV": 0.25, "−0.3 to 0 eV": 0.2, "0 to 0.3 eV": 0.21, "0 to 1.5 eV": 0.44}, "shares_at_the_fermi_level_percent": {"Mo 4d": 49, "C 2p": 34, "Hf 5d": 13, "the rest": 4}, "states_at_the_fermi_level_per_eV_per_atom_of_its_element": {"Hf 5d": 0.084, "Mo 4d": 0.62, "C 2p": 0.14}}, "ground_state": {"method": "r²SCAN", "program": "our DFT code", "energy_above_hull_meV_per_atom": 79, "magnetic_order": "none"}, "notes_on_the_results": {"notes": ["Part of Hf 5d lies far down, among the s bands, which pull its lower mark down to −11.3 eV, and can pull its centre too, which comes out at −4.59 eV, so neither is given as a value.", "Part of Mo 4d lies far down, among the s bands, which pull its lower mark down to −9.1 eV, and can pull its centre too, which comes out at −4.13 eV, so neither is given as a value.", "Within 1.5 eV of the Fermi level the density of states, per eV and atom and averaged over about 0.1 eV, is highest (0.72) at +0.90 eV. It stays above half of that from +0.58 to +1.48 eV. Within 1.5 eV of the Fermi level it is lowest (0.15) at −1.45 eV.", "The remaining notes are on the crystal's structure and ground state.", "The crystal lies 79 meV per atom above another structure of this formula, one from our own calculations in space group P6_3/mmc."]}, "run_times": {"this_property": ["Our DFT code, r²SCAN single point with density of states (6 atoms, 845 k-points, 5,184-point k-mesh for the density of states): 13 s on 16 vCPUs (AMD EPYC)."]}}